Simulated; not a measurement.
{"formula": "Y3Ga2Al7", "space_group": "Cmmm", "property": "orbital make-up of the electronic states", "method": {"name": "r²SCAN, with Löwdin's projections of the states", "program": "our DFT code", "known_error": "In our tests on 61 crystals, our DFT code and VASP agreed within 0.05 eV on a centre and 1 point on a share nine times in ten, but another choice of orbitals often changes a share by 10 to 60% of itself, and typically moves a centre by 0.1 eV, or by 0.3 for an early metal's d and 0.7 for a metal's p."}, "notes": ["Our DFT code projects the states on free atoms' orbitals, made orthogonal by Löwdin's method, and our own script averages over energy, so counts and shares are approximate.", "A shell's centre is the mean energy of the middle 80% of its filled states, over all its element's atoms, and its marks are the means around their 10% and 90% points. Its count includes its share of the bonds, so a formally empty shell has one too.", "Energies are from the Fermi level, and states are counted down to −17 eV. A shell may have gaps between its marks, so its centre is a mean and needn't be a level. Weight in a distant band can pull a mark far out, and the centre too.", "Densities of states are of both spins, and are converged to about 5%, except beside narrow peaks and in dips. Those at the Fermi level are averaged over about 0.1 eV, so beside a steep edge they take in its tail.", "The rest of the states lies in shells that aren't named, such as most elements' outer s, or in no orbital, as between the atoms. Most metals' empty p shells aren't projected on, so their neighbours' counts and shares take in part of that weight.", "The d shell of Y is wide enough to take in part of the neighbours' states, so its weight in the filled states and at the Fermi level can be too high."], "values": {"filled_shells": {"Y 4d": {"electrons_per_atom": 2.3, "centre_eV": -2.15, "lower_mark_eV": -6.1, "upper_mark_eV": -0.4}, "Ga 4s": {"electrons_per_atom": 1.0, "centre_eV": -7.56, "lower_mark_eV": -9.8, "upper_mark_eV": -3.0}, "Ga 4p": {"electrons_per_atom": 2.4, "centre_eV": -3.71, "lower_mark_eV": -7.1, "upper_mark_eV": -1.3}, "Al 3p": {"electrons_per_atom": 2.1, "centre_eV": -3.27, "lower_mark_eV": -7.7, "upper_mark_eV": -0.8}}, "states_at_the_fermi_level_per_eV_per_atom": 0.3, "mean_states_per_eV_per_atom_in_ranges_from_the_fermi_level": {"−1.5 to 0 eV": 0.42, "−0.3 to 0 eV": 0.35, "0 to 0.3 eV": 0.26, "0 to 1.5 eV": 0.38}, "shares_at_the_fermi_level_percent": {"Y 4d": 46, "Al 3p": 36, "Ga 4p": 7, "Ga 4s": 1, "the rest": 10}, "states_at_the_fermi_level_per_eV_per_atom_of_its_element": {"Y 4d": 0.55, "Ga 4s": 0.023, "Ga 4p": 0.13, "Al 3p": 0.18}}, "structure": {"cell": {"a": 4.229, "b": 27.386, "c": 4.101}, "sites": [["Y", "2a", 0, 0, 0], ["Y", "4j", 0, 0.3189, 0.5], ["Ga", "4i", 0, 0.1377, 0], ["Al", "2c", 0.5, 0, 0.5], ["Al", "4i", 0, 0.2276, 0], ["Al", "4i", 0, 0.4184, 0], ["Al", "4j", 0, 0.081, 0.5]], "relaxed_in": "r²SCAN", "starting_structure": "a calculated one from the Alexandria database"}, "ground_state": {"method": "r²SCAN", "program": "our DFT code", "energy_above_hull_meV_per_atom": 69, "magnetic_order": "none"}, "notes_on_the_results": {"notes": ["Within 1.5 eV of the Fermi level the density of states, per eV and atom and averaged over about 0.1 eV, is highest (0.56) at +1.25 eV. Within 1.5 eV of the Fermi level it is lowest (0.24) at +0.35 eV."]}, "run_times": {"this_property": ["Our DFT code, r²SCAN single point with density of states (12 atoms, 9×9×9 k-mesh, 16×16×16 k-mesh for the density of states): 45 s on 16 vCPUs (AMD EPYC)."]}}